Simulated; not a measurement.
{"formula": "NbNiB2", "space_group": "Pnma", "property": "Seebeck coefficient against doping and temperature", "of": {"carriers": "holes"}, "method": {"name": "Boltzmann equation at a constant relaxation time, on r²SCAN's bands with spin–orbit coupling", "program": "The DFT code and BoltzTraP2 26.3.1", "known_error": "In our tests on six undoped semimetals at 300 K, it had the wrong sign in four, and missed the measured coefficients by 9 to 177 μV/K. In later tests with the DFT code on ScAs and WSi₂, whose bands overlap by over 1 eV, it had the right signs, and missed their small coefficients by up to 7 μV/K. Our only test on a doped crystal whose bands overlap by over 0.1 eV in r²SCAN was Cu₃SbSe₄, which is really a semiconductor, and there it missed measured coefficients by up to 340 μV/K. Our checks add no k-points between the lines that a note describes, so a value can occasionally be off by several times what they show, above all where many bands cross near an edge, as in a supercell."}, "notes": ["Each mass is that of one parabolic band with as many holes and the same conductivity or Seebeck coefficient. Those are of the holes alone, and count the undoped crystal's own among them.", "The values without an axis are for grains of all orientations side by side.", "While one sign of carrier conducts, the coefficient depends on how the relaxation time changes with energy, and not on its length. The second set of values has scattering in proportion to the density of states, which in doped crystals missed measurements by more, nearly always falling short, and sometimes had the wrong sign. Among undoped semimetals it had the measured sign in CoSi, NbP, NbAs, TaAs and ScAs, but on r²SCAN's bands not in Fe₂VAl.", "Doping only moves the Fermi level in the static crystal's bands, which is crude at 10²¹ per cm³. Phonon drag and polarons are left out, and whether the crystal can be so doped or so heated isn't calculated."], "caution": "Some of these results are doubtful; see the notes after them.", "values": {"net_doping_per_cm3": [1e+18, 1e+19, 1e+20, 1e+21], "seebeck_coefficient_microvolt_per_K": {"300 K": [-2, -2, -1, 1], "600 K": [-3, -3, -3, 2], "900 K": [-5, -5, -5, -2]}, "seebeck_coefficient_with_scattering_by_density_of_states_microvolt_per_K": {"300 K": [-1, -1, -2, -9], "600 K": [-1, -1, -2, -11], "900 K": [-4, -4, -4, -11]}, "seebeck_coefficient_by_axis_microvolt_per_K": {"a": {"300 K": [-2, -2, -2, -3], "600 K": [-8, -8, -8, -7], "900 K": [-12, -12, -12, -12]}, "b": {"300 K": [-1, -1, 0, 3], "600 K": [1, 1, 1, 5], "900 K": [2, 2, 3, 6]}, "c": {"300 K": [-2, -2, -1, 12], "600 K": [3, 3, 4, 19], "900 K": [0, 0, 2, 13]}}, "conductivity_over_relaxation_time_1e18_per_ohm_m_s": {"300 K": [170, 170, 170, 170], "600 K": [180, 180, 180, 180], "900 K": [180, 180, 180, 180]}, "conductivity_over_relaxation_time_by_axis_1e18_per_ohm_m_s": {"a": {"300 K": [270, 270, 270, 270], "600 K": [270, 270, 270, 270], "900 K": [270, 270, 270, 270]}, "b": {"300 K": [170, 170, 170, 170], "600 K": [180, 180, 180, 180], "900 K": [180, 180, 180, 180]}, "c": {"300 K": [76, 76, 76, 78], "600 K": [85, 85, 86, 88], "900 K": [97, 97, 97, 99]}}, "undoped_seebeck_coefficient_microvolt_per_K": {"300 K": -2, "600 K": -3, "900 K": -5}, "undoped_seebeck_coefficient_with_scattering_by_density_of_states_microvolt_per_K": {"300 K": -1, "600 K": -1, "900 K": -4}, "undoped_seebeck_coefficient_by_axis_microvolt_per_K": {"a": {"300 K": -2, "600 K": -8, "900 K": -12}, "b": {"300 K": -1, "600 K": 1, "900 K": 2}, "c": {"300 K": -2, "600 K": 2, "900 K": 0}}, "undoped_conductivity_over_relaxation_time_1e18_per_ohm_m_s": {"300 K": 170, "600 K": 180, "900 K": 180}, "undoped_conductivity_over_relaxation_time_by_axis_1e18_per_ohm_m_s": {"a": {"300 K": 270, "600 K": 270, "900 K": 270}, "b": {"300 K": 170, "600 K": 180, "900 K": 180}, "c": {"300 K": 76, "600 K": 85, "900 K": 97}}, "undoped_carriers_of_each_sign_per_cm3": {"300 K": 2.6e+21, "600 K": 2.8e+21, "900 K": 3.2e+21}, "fermi_level_below_the_valence_band_top_eV": {"300 K": [0.46, 0.46, 0.47, 0.5], "600 K": [0.46, 0.46, 0.47, 0.5], "900 K": [0.46, 0.46, 0.47, 0.5]}, "conductivity_mass_in_electron_masses": {"300 K": [0.88, 0.88, 0.88, 0.92], "600 K": [0.92, 0.92, 0.92, 0.97], "900 K": [1.0, 1.0, 1.0, 1.1]}, "seebeck_mass_in_electron_masses": {"300 K": [1.6, 1.6, 1.6, 1.7], "600 K": [1.6, 1.6, 1.7, 1.8], "900 K": [1.6, 1.6, 1.7, 1.7]}, "highest_power_factor_over_relaxation_time_1e10_W_per_m_K2_s": {"300 K": null, "600 K": null}, "doping_at_that_power_factor_per_cm3": {"300 K": null, "600 K": null}, "seebeck_coefficient_at_that_power_factor_microvolt_per_K": {"300 K": null, "600 K": null}, "overlap_of_these_bands_eV": 1.03}, "structure": {"cell": {"a": 5.997, "b": 3.125, "c": 8.159}, "sites": [["Nb", "4c", 0.1321, 0.25, 0.1326], ["Ni", "4c", 0.4997, 0.25, 0.885], ["B", "4c", 0.1724, 0.25, 0.8314], ["B", "4c", 0.2391, 0.25, 0.4233]], "relaxed_in": "r²SCAN", "starting_structure": "a calculated one from the Materials Project"}, "ground_state": {"method": "r²SCAN", "program": "dft", "energy_above_hull_meV_per_atom": 0, "magnetic_order": "none"}, "notes_on_the_results": {"notes": ["The undoped crystal's own electrons and holes change the coefficient by 10 μV/K or more up to 10²¹ per cm³ at 300 K, up to 10²¹ at 600 K and up to 10²¹ at 900 K, and the second set's often at heavier doping and lower temperature too. Those values, of which some even have their sign reversed, hang on the overlap, and on giving electrons and holes the same relaxation time. r²SCAN can close a real gap.", "The bands have an overlap of 1.03 eV, against an overlap of 1.04 eV without spin–orbit coupling. A narrow gap or an overlap can change much with the method, and these results with it.", "Within 0.3 eV of their top, the valence bands have maxima at the zone-boundary point k = (0, 0.5, 0.5) (one valley, shared by 2 bands) and at a point near k = (0, 0.26, 0) (2 valleys, 0.15 eV lower). Here k is in the reciprocal axes of the conventional cell. Valleys with a barrier of under 15 meV between them count as one. Where two bands cross, the interpolation can make the crossing look like a valley.", "The sums count the calculated bands' states within 1.2 eV of the band edges, with BoltzTraP2's limit on the Fermi function's argument (fd._FD_XMAX) set to 60. For the second set, our script finds the mean squared velocity at each energy in bins of 0.005 meV, on up to eight randomly shifted k-meshes.", "BoltzTraP2 interpolated the bands from 2,905 k-points that symmetry leaves distinct, and misses further points in and around the overlap by about 2 meV. The crystal's lattice planes lie up to 8.2 Å apart, so each k-point near a band edge was put on a line of 12 across the zone, at right angles to those planes. As a check, the sums were repeated with lines of half as many, and with a Fourier series that is smoother from one line to the next, and on a coarser mesh of the interpolated bands, each time with other random shifts. That changes the given tables of Seebeck coefficients and conductivities by 3% or less, with a coefficient's size taken as at least 86 μV/K and at most 500. Any that it changes by over 5%, or doesn't give, is null, as is an axis's coefficient wherever its conductivity is. So is any mass or power factor that rests on one, or itself changes by over 10%, or whose best doping isn't settled.", "If the real crystal has a gap, even HSE06 may leave it too narrow or closed, since the structure was relaxed without one, which can move the bonds that set it.", "The undoped values hang on the overlap, and the coefficient above all on the assumption that electrons and holes have the same relaxation time.", "The highest power factor is sought among the dopings of 10¹⁷ to 10²¹ per cm³ that give the coefficient the carriers' own sign, and leave the Fermi level within 0.5 eV of the overlap. At 900 K there is no such doping."]}, "run_times": {"this_property": ["r²SCAN+SOC single point with band energies, 16 runs (16 atoms, 360 k-points): from 24 s (bands at 60 k-points) to 3.9 min (bands at 232 k-points) on 16 vCPUs, summing to 25 min.", "BoltzTraP2, band interpolation and Boltzmann transport, 2 runs (16 atoms, 17 bands, 2,905 irreducible k-points): 2.9 to 4.2 min each on 16 vCPUs (AMD EPYC).", "BoltzTraP2, band interpolation and Boltzmann transport, 2 runs (16 atoms, 17 bands): 78 s (2,905 irreducible k-points) and 1.9 min (2,002 irreducible k-points) on 4 vCPUs (AMD EPYC).", "BoltzTraP2, band interpolation and search for valleys (16 atoms, 17 bands, 818 irreducible k-points): 27 s on 4 vCPUs (Intel Xeon).", "Together these used 8.7 vCPU-hours."]}}